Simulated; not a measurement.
{"formula": "ZrTaMn2", "space_group": "P4/mmm", "property": "magnetic moments under pressure", "method": {"name": "r²SCAN, from cells of slightly less and more volume with the shape and atoms relaxed, at 0 K", "program": "dft", "known_error": "In our tests of r²SCAN on three strongly magnetic metals, the net moment's fall with pressure was within 12% of the measured one in two of them, but three times too small in YFe₂, and in 29 crystals whose d ln m/d ln V was 1 or more, another meta-GGA found no magnetic order in half, and typically differed by a factor of two in the rest."}, "notes": ["The values leave out spin–orbit coupling.", "The remaining notes are on the crystal's structure and ground state.", "r²SCAN can give a metal moments that are too large, or that the real one lacks, and can choose the wrong order."], "caution": "The crystal's structure or ground state is in some doubt; see the notes after the results.", "structure": {"cell": {"a": 3.102, "c": 6.258}, "sites": [["Zr", "1a", 0, 0, 0], ["Ta", "1b", 0, 0, 0.5], ["Mn", "2h", 0.5, 0.5, 0.2643]], "relaxed_in": "r²SCAN", "starting_structure": "a calculated one from the Alexandria database"}, "values": {"log_moment_slope_with_log_volume": 6.04, "hydrostatic_bulk_modulus_GPa": 188}, "ground_state": {"method": "r²SCAN", "program": "dft", "energy_above_hull_meV_per_atom": 153, "magnetic_order": "ferromagnetic", "kind_of_order_is_decided_in_this_method": false}, "notes_on_the_results": {"notes": ["With 2% less and more volume (steps of 0.02 in ln V), and the shape and atoms relaxed, in the same magnetic order, the pressure changes by +3.92 and −3.60 GPa, which is a bulk modulus of 188 GPa. Each 1% of volume changes a by 0.32% and c by 0.35%.", "The integral of the spin density's size, which is 0.43 μB per atom, changes by −11.30% when squeezed and by +12.85% when stretched, so d ln m/d ln V is 6.04. The net moment changes by −0.036 and +0.033 μB per formula unit.", "The remaining notes are on the crystal's structure and ground state.", "Another structure of this formula, one built by analogy with a form of ZrTaTc₂, in space group I4/mmm, lies 6 meV per atom below the crystal.", "The magnetic order is undecided, since the lowest states are too close to rank with confidence."]}, "run_times": {"this_property": ["r²SCAN relaxation in a fixed cell, 5 runs (4 atoms, 3,388 k-points, spin-polarised): from 9 s (1 step) to 35 s (3 steps) on 16 vCPUs, summing to 89 s."]}}